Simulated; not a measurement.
{"formula": "CaCu3Mn4O12", "space_group": "Im-3", "property": "band gap and magnetic moments under pressure", "method": {"name": "r²SCAN+U (U = 1.7 eV on Mn), from cells of slightly less and more volume with the shape and atoms relaxed, at 0 K", "program": "dft", "known_error": "In our tests of r²SCAN on nine mostly stiff crystals without moments, the gap's dE/d ln V was on average 1.0 eV from the measured one and its dE/dP 7 meV per GPa, though a soft crystal's error per GPa can be many times that, and those tests say nothing of a magnet's slopes."}, "notes": ["The remaining notes are on the crystal's structure and ground state.", "r²SCAN binds monovalent Cu in oxides too weakly against divalent Cu and the metal, by about 0.1 eV for each Cu atom in our test against measurement. So it makes Cu₂O unstable against CuO and Cu, though the real one is stable.", "r²SCAN+U can choose the wrong magnetic order, or give one to a crystal that really has none."], "caution": "The crystal's structure or ground state is in some doubt; see the notes after the results.", "structure": {"cell": {"a": 7.2}, "sites": [["Ca", "2a", 0, 0, 0], ["Cu", "6b", 0, 0.5, 0.5], ["Mn", "8c", 0.25, 0.25, 0.25], ["O", "24g", 0, 0.1813, 0.302]], "relaxed_in": "r²SCAN+U (U = 1.7 eV on Mn)", "starting_structure": "a calculated one from the Materials Project"}, "values": {"gap_slope_with_pressure_meV_per_GPa": 12.0, "gap_slope_with_log_volume_eV": -2.63, "least_direct_gap_slope_with_log_volume_eV": -4.48, "log_moment_slope_with_log_volume": 0.93, "hydrostatic_bulk_modulus_GPa": 220}, "ground_state": {"method": "r²SCAN+U", "program": "dft", "energy_above_hull_meV_per_atom": 1, "band_gap_eV": 0.08, "magnetic_order": "ferrimagnetic"}, "notes_on_the_results": {"notes": ["With 1% less and more volume (steps of 0.01 in ln V), and the shape and atoms relaxed, in the same magnetic order, the pressure changes by +2.25 and −2.14 GPa, which is a bulk modulus of 220 GPa.", "The r²SCAN+U gap changes by +27 meV when squeezed and by −25 meV when stretched, so dE/d ln V is −2.63 eV and dE/dP is 12.0 meV per GPa.", "The least direct gap changes by +46 meV when squeezed and by −44 meV when stretched, so its dE/d ln V is −4.48 eV and its dE/dP is 20.4 meV per GPa.", "The integral of the spin density's size, which is 0.77 μB per atom, changes by −0.90% when squeezed and by +0.95% when stretched, so d ln m/d ln V is 0.93. The net moment changes by −0.001 and +0.001 μB per formula unit.", "The remaining notes are on the crystal's structure and ground state.", "The crystal's relaxation began in space group C2/m with 20 atoms in the primitive cell, and ended within 0.03 Å of the higher symmetry of space group Im-3.", "The crystal has moments on Cu, which has no U, and in our tests on such compounds so narrow a gap in r²SCAN+U was typically a seventh of HSE06's."]}, "run_times": {"this_property": ["r²SCAN+U relaxation in a fixed cell, 3 runs (20 atoms, 8×8×8 k-mesh, spin-polarised): from 19 s to 35 s (both of those: 3 steps) on 16 vCPUs, summing to 77 s.", "r²SCAN+U single point with band energies, 3 runs (20 atoms, 8×8×8 k-mesh, spin-polarised): from 12 s (bands at 60 k-points) to 15 s (bands at 91 k-points) on 16 vCPUs (AMD EPYC), summing to 40 s.", "Together these used 31 vCPU-minutes."]}}